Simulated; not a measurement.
{"formula": "Lu3Rh9Sn3Si2", "space_group": "P-62m", "property": "Bader charges", "method": {"name": "r²SCAN, with Bader's analysis of the density", "program": "our DFT code", "known_error": "In our tests on over 100 crystals, our DFT code's and VASP's mean charges of an element differed by 0.01 e in the median, and by about 0.3 e at most, in perchlorates, where our DFT code's match a calculation with all the electrons."}, "notes": ["Sites are numbered by element in the order of the structure's list, and are given only where an element's atoms differ by 0.05 e or more.", "A Bader charge is not an oxidation state: in a salt it's usually smaller, and in an alloy it also counts how the atoms share the space.", "Our own script averages the atoms' charges, and gives any maximum of the density on a bond between two like atoms of a non-metal or metalloid to those atoms.", "Electrons between the atoms, as in an electride, count as an atom's unless the density has a maximum there.", "The values leave out spin–orbit coupling."], "values": {"mean_charges_e": {"Lu": 1.71, "Rh": -0.91, "Sn": 0.53, "Si": 0.71}, "charges_of_unlike_sites_e": {"Rh1": -0.79, "Rh2": -0.97}, "mean_basin_volumes_Å3": {"Lu": 13.7, "Rh": 18.7, "Sn": 16.7, "Si": 10.6}}, "structure": {"cell": {"a": 9.672, "c": 3.466}, "sites": [["Lu", "3f", 0.4006, 0, 0], ["Rh", "3g", 0.1668, 0, 0.5], ["Rh", "6k", 0.1838, 0.7011, 0.5], ["Sn", "3f", 0.7606, 0, 0], ["Si", "2c", "1/3", "2/3", 0]], "relaxed_in": "r²SCAN", "starting_structure": "a calculated one from the Open Quantum Materials Database"}, "ground_state": {"method": "r²SCAN", "program": "our DFT code", "energy_above_hull_meV_per_atom": 0, "magnetic_order": "none"}, "run_times": {"this_property": ["Our DFT code, r²SCAN single point with Bader charges (17 atoms, 350 k-points): 3.0 min on 4 vCPUs (AMD EPYC)."]}}